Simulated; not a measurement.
{"formula": "ScIr", "space_group": "Pm-3m", "property": "relaxed structure and ground state", "method": {"name": "r²SCAN+D3", "program": "dft", "in_general": "The crystal is relaxed with density functional theory in a plane-wave PAW code, using r²SCAN+D3, with spin. That is r²SCAN, a meta-GGA functional, with the D3(BJ) correction for dispersion forces. DFT starts from a learned potential's guess (PET-MAD or PET-OMat) where that lies near the starting structure, and from the starting structure too where the guess goes far. A few collinear magnetic orders are tried wherever a moment survives, and the relaxation keeps the starting symmetry unless such an order lowers it. All this is at 0 K, for perfectly ordered crystals, without zero-point energy, spin–orbit coupling or a Hubbard U. D3 adds an attraction between pairs of atoms, whose strength goes by their elements and their numbers of neighbours. It is used with Becke–Johnson damping and without its three-body term. D4 has one, but its pair terms differ too, since they depend on charges and have other fitted numbers. In the binding between layers, chains or molecules, that difference outweighed the triples in about half of 38 crystals that we compared. For some elements the pairs' strength can change abruptly with the number of neighbours, which put steps of up to 75 meV per atom in the energies of their measured crystals as we scaled the cells. Such steps turned up with Cr, Mn, Fe, Co, Ni, Ge, Mo, Tc, Ru, Pd, In, Sn, W, Re, Tl and Pb, though seldom with some of them."}, "structure": {"cell": {"a": 3.196}, "sites": [["Sc", "1a", 0, 0, 0], ["Ir", "1b", 0.5, 0.5, 0.5]], "relaxed_in": "r²SCAN+D3", "starting_structure": "a measured one from the Crystallography Open Database", "before_relaxation": {"space_group": "Pm-3m", "cell": {"a": 3.206}, "sites": [["Sc", "1a", 0, 0, 0], ["Ir", "1b", 0.5, 0.5, 0.5]]}}, "values": {"volume_Å3_per_atom": 16.32, "density_g_per_cm3": 12.07, "formation_energy_eV_per_atom": -1.142, "band_gap_eV": 0.0, "magnetic_order": "none"}, "measured": ["Measured at an unlisted temperature: a = 3.206 Å (Transactions of the Metallurgical Society of AIME 224, 1082, 1962; COD 1537629). The relaxed volume is 0.9% smaller."], "notes_on_the_results": {"notes": ["Relaxed ScIr: space group Pm-3m, 2 atoms in the primitive cell, 16.32 Å³ per atom, 12.07 g/cm³", "Neighbours: Sc has 8 Ir at 2.77 Å and 6 Sc at 3.20 Å. Ir has 8 Sc at 2.77 Å and 6 Ir at 3.20 Å.", "Formation energy: −1.142 eV per atom, from hcp Sc (space group P6_3/mmc, ferromagnetic in r²SCAN+D3, unlike the real metal; the moments lower it by about 40 meV per atom) and fcc Ir (space group Fm-3m).", "Magnetism: no moments. No lower state came from starting with parallel spins.", "Band gap (r²SCAN+D3): none, as the valence and conduction bands overlap, by at least 0.63 eV. The density of states at the Fermi level, averaged over about 0.1 eV, is 0.18 per eV per atom."]}, "run_times": {"this_calculation": ["r²SCAN+D3 single point, 4 runs (2 atoms): from 2 s (13×13×13 k-mesh, light settings) to 7 s (13×13×13 k-mesh, spin-polarised, light settings) on 4 vCPUs, summing to 17 s.", "r²SCAN+D3 relaxation, 2 runs (2 atoms): 8 s (6,912 k-points, 2 steps) and 11 s (2,916 k-points, 5 steps) on 4 vCPUs.", "r²SCAN+D3 single point with band energies, 4 runs (2 atoms, 1,372 k-points): from 2 s (bands at 12 k-points) to 5 s (bands at 739 k-points) on 4 vCPUs (AMD EPYC), summing to 12 s.", "s-dftd3, D3 dispersion energies at several volumes (2 atoms): 1 s on 4 vCPUs (AMD EPYC).", "Together these used 3.3 vCPU-minutes."]}}